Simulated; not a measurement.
{"material": "amorphous Ga₂₄Sb₁₈Se₅₈", "nominal_atomic_percent": {"Ga": 24.0, "Sb": 18.0, "Se": 58.0}, "how_its_cells_were_made": "A learned potential (a NEP) cooled 6 melts of about 100 atoms (starting temperature 1200 K) at 0.7 K/ps, under 0.3 GPa, and another, PET-MAD, annealed them. VASP, in r²SCAN+rVV10 without spin, then relaxed each glass's atoms and volume at 0 K. The melts were cooled under a load, which was chosen to bring six trial glasses near their measured densities. So fast a quench leaves more disorder than a real glass has, and the composition may really crystallise or unmix.", "cells": 6, "density": {"method": "The volume that VASP's r²SCAN+rVV10 gave after the learned potential's quench.", "known_error": "It was about 4% under the measured density in 32 chalcogenide glasses and films.", "g_per_cm3": 4.95}, "thermal_conductivity": {"method": "Calculated by the harmonic theory of Allen and Feldman, in r²SCAN+rVV10 without spin, by our plane-wave PAW DFT code. That relaxed each cell's atoms again at its volume, to 0.003 eV/Å, and found its force constants by perturbation theory, at 420 eV and Γ. They were interpolated to 4×4×4 wavevectors, with the long-ranged forces of the Born charges. A mode's diffusivity sums its couplings to the others by the heat flux, and we gave that sum's delta function a Gaussian's standard deviation of 0.4 to 0.42 meV, which is four spacings of the lower half of the modes. The modes have Bose–Einstein statistics, and the structure is frozen at every temperature. Anharmonicity, the long free paths of sound waves, any electrons' heat and a film's interfaces are left out.", "known_error": "It usually reads low, and it failed its check on changes. For about 35 chalcogenide glasses and films at room temperature, it gave a median of about 0.75 of the measured value, and 0.6 to 1.15 for eight in ten. Most bulk selenides read about 0.7, as did Ge₂Sb₂Te₅, the best-measured film, while one laboratory's films and two Te-rich glasses mostly read high. It followed the changes among bulk Ge–Ga–Se glasses, but among like tellurides it did worse than assuming none. Other temperatures are unchecked, and many such glasses soften or crystallise below 600 K.", "numerical_tests": "In tests on about ten chalcogenide cells, another k-point moved the value at 300 K by up to 4%, and the recommended 500 eV by about 1% at most. Leaving out the Born charges' forces lowered it by 2 to 6%. VASP's force constants, with our own sum, gave 7% more in one cell. Twice the atoms moved GeSe₂'s by −1 ± 3%.", "at_300_k_w_per_m_k": 0.185, "its_standard_error_over_the_cells": 0.005, "by_cell_at_300_k_w_per_m_k": {"1": 0.178, "2": 0.176, "3": 0.177, "4": 0.204, "5": 0.194, "6": 0.181}, "thermal_diffusivity_at_300_k_mm2_per_s": 0.133, "by_temperature_w_per_m_k": {"100 K": 0.162, "150 K": 0.175, "200 K": 0.181, "250 K": 0.183, "300 K": 0.185, "400 K": 0.187, "500 K": 0.187, "600 K": 0.188}}, "minimum_thermal_conductivity": {"method": "Cahill and Pohl's formula, for comparison, with the speeds of sound from Voigt's averages of VASP's r²SCAN+rVV10 elastic constants. For those a learned potential proposed how the ions follow a strain.", "known_error": "It reads high. For about 35 chalcogenides, the value at 300 K was a median 1.3 times the measured one, and 1.1 to 2.1 for eight in ten. Such cells' Young's moduli average about 14% under the measured ones, so the speeds are probably a little low.", "longitudinal_and_transverse_speeds_km_per_s": [2.66, 1.45], "at_300_k_w_per_m_k": 0.33, "at_high_temperature_w_per_m_k": 0.33}, "thermodynamics": {"method": "Our harmonic sums over the same r²SCAN+rVV10 modes of our DFT code, at constant volume.", "known_error": "They weren't checked against measurements. They leave out anharmonicity, expansion, the glass transition and the configurational entropy.", "heat_capacity_j_per_g_k": {"100 K": 0.209, "150 K": 0.248, "200 K": 0.266, "250 K": 0.276, "300 K": 0.282, "400 K": 0.287, "500 K": 0.29, "600 K": 0.292}, "vibrational_entropy_at_300_k_j_per_k_and_mole_of_atoms": 40.6, "zero_point_energy_mev_per_atom": 25.9}, "vibrations": {"method": "Our sums over the same harmonic r²SCAN+rVV10 modes and Allen–Feldman diffusivities of our DFT code, with the cells pooled. A participation ratio is 1 where all atoms share a mode's energy equally.", "known_error": "They weren't checked against measurements. In four cells of various glasses, VASP's wavenumbers agreed within about 5 cm⁻¹ (root mean square). So small a cell describes the lowest band poorly, and overstates a localised mode's participation ratio.", "columns": ["per cent of the modes", "their mean diffusivity in mm²/s", "per cent of the conductivity at 300 K", "their mean participation ratio at Γ", "per cent of the infrared intensity at Γ, by the Born charges of every cell"], "by_wavenumber_per_cm": {"0 to 20": [1.4, 0.646, 7.3, 0.24, 0.3], "20 to 40": [6.7, 0.339, 17.8, 0.41, 1.3], "40 to 60": [10.1, 0.248, 19.6, 0.46, 3.0], "60 to 80": [12.2, 0.185, 17.7, 0.48, 4.5], "80 to 100": [11.0, 0.15, 12.8, 0.47, 5.5], "100 to 120": [8.0, 0.11, 6.8, 0.4, 4.6], "120 to 140": [4.4, 0.067, 2.3, 0.24, 5.4], "140 to 160": [4.4, 0.038, 1.3, 0.13, 6.4], "160 to 180": [6.4, 0.053, 2.5, 0.21, 8.9], "180 to 200": [8.3, 0.056, 3.4, 0.24, 11.5], "200 to 220": [7.4, 0.05, 2.7, 0.21, 14.5], "220 to 240": [7.0, 0.058, 2.9, 0.23, 11.6], "240 to 260": [4.8, 0.043, 1.5, 0.16, 8.7], "260 to 280": [4.2, 0.032, 0.9, 0.1, 7.7], "280 to 300": [3.0, 0.025, 0.5, 0.08, 5.3], "300 to 320": [0.6, 0.006, 0.0, 0.04, 0.8], "320 to 340": [0.1, 0.001, 0.0, 0.03, 0.1], "340 to 360": [0.1, 0.001, 0.0, 0.02, 0.1]}}, "dielectric_response": {"method": "Perturbation theory in r²SCAN+rVV10 by our DFT code, on one shifted k-point, with the ions' part from the harmonic modes at Γ. One soft mode can dominate that part in a cell, so these are medians over every cell.", "known_error": "These weren't checked against measurements, and defect levels in a quenched cell's gap can inflate them. In 99 chalcogenide cells the electronic constant was a median 6% above that of a method in VASP, and the static one 9%. In cells 2, 4, 5 and 6, the program warned that the k-points may be too few for this response.", "electronic_dielectric_constant": 8.51, "static_dielectric_constant": 18.8, "mean_born_charges_e": {"Ga": 2.55, "Sb": 2.71, "Se": -1.9}}, "run_times": ["r²SCAN+rVV10 relaxation, perturbation theory with a field and Allen–Feldman sums in our DFT code, 6 runs (100 atoms): 3,267 to 4,317 s each on 16 vCPUs (AMD EPYC)."]}